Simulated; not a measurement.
{"material": "amorphous SiO₂/largely crystalline HfO₂ with an oxide layer of 50% Pm and 50% Sm, at 10.9×10¹⁴ cations/cm²", "family": "thinner and thicker dipole layers between amorphous silica and largely crystalline hafnia", "design": {"dopant": "Pm", "codopant": "Sm", "share": 50, "cations": 12}, "added_cations_1e14_per_cm2": {"Pm": 5.44, "Sm": 5.44}, "method": "Learned potentials made this structure. NEP89 quenched the two films, and PET-MAD relaxed them, and then, with every mass set to 25 u, melted the middle of the stack at 5000 K, held it at 3200 K for 4.5 ps, cooled it to 1400 K in 9 ps and then to 100 K, and relaxed it. r²SCAN in our DFT code at 500 eV (PAW, Γ point, dipole correction) then relaxed it for up to 12 steps, towards 0.12 eV/Å. Atoms tagged 0 stayed where the potentials put them, and those tagged 2 moved as one body. The undoped stacks' and crystalline oxides' values were calculated beforehand in our DFT code, with the same PAW files. A threshold shift is the vacuum step of a blank, which is the same stack with a layer of HfO₂, less this stack's. The learned potential is poor for open 4f shells, so it melted La in place of Pm, and only the DFT relaxation tells the two apart. There Pm is trivalent, with its 4f electrons held in the core, so their levels are left out of the gap. The learned potential is poor for open 4f shells, so it melted Y in place of Sm, and only the DFT relaxation tells the two apart. There Sm is trivalent, with its 4f electrons held in the core, so their levels are left out of the gap. The blank's layer has as many cations as this one. What HSE06 adds to the blank is taken from a blank with eight. No cell was tested for whether bonds still join the silica to the hafnia.", "check_against_measurements": "At this dose the method failed its check. With La, Al and Y, mean shifts from the blank were 0.37 V off, where predicting no shift gives 0.29, though the three came out in the measured order. From the stack with no layer, which wasn't the check's zero, they were 0.20 V off. The measured values were interpolated or scaled from other doses, and the other elements and quantities are unchecked at this one. No measured shift was compared for Pm. No measured shift was compared for Sm.", "limits": "There is no silicon channel, gate metal or fixed charge, and the layer was put at the interface by hand. The potentials have no explicit long-range electrostatics. PET-MAD's energies favour large dipoles more than r²SCAN's do, so it probably exaggerates differences between layers. The slab's free faces can set its gap. The melt's height is fixed by an assumed volume for each oxide, which the added thickness mostly repeats.", "note": "This is one small glass. Its step scatters from glass to glass by 0.6 to 1.2 V, depending on the layer, so only the mean of many is a prediction. A state's shares are as our DFT code divides it among the atoms, and another division would give other shares.", "caution": "Some of these results are doubtful; see the notes after them.", "zero_of_the_shifts": "The blank only adds HfO₂ to HfO₂, which should shift nothing, yet its vacuum step lies 0.41 ± 0.05 V from that of the stack with no layer, for an unknown cause. So the zero of these shifts is unsure by about that much, and those from the blank were mostly more negative than the measured ones.", "threshold_shift_of_all_cells_V": {"mean": -0.766, "standard_error": 0.071, "cells": 128, "mean_from_the_stack_with_no_layer": -0.356}, "r2SCAN": {"vacuum_step_hafnia_less_silica_eV": -0.488, "slab_gap_eV": 4.366, "highest_filled_state_shares": {"O": 0.96, "Si": 0.0, "Hf": 0.04, "Pm": 0.0, "Sm": 0.0}, "lowest_empty_state_shares": {"O": 0.56, "Si": 0.06, "Hf": 0.25, "Pm": 0.04, "Sm": 0.09}, "threshold_shift_V": -1.185, "largest_force_left_eV_per_angstrom": 0.356, "dopants": {"Pm": {"effective_coordination_number": 5.15, "oxygen_bond_angstrom": 2.344, "share_of_its_oxygens_on_Si": 0.44, "share_of_its_oxygens_on_Hf": 0.52}, "Sm": {"effective_coordination_number": 5.46, "oxygen_bond_angstrom": 2.347, "share_of_its_oxygens_on_Si": 0.52, "share_of_its_oxygens_on_Hf": 0.48}}, "Si_O_Si_bridges": 39, "oxygens_on_one_Si": 18, "O_O_bonds": 0}, "structure_from_the_learned_potentials": {"cell_angstrom": [10.5, 10.5, 31.0], "elements": "O O O O O Si Si O Si Si Si Si O O O O O O Si O O O Si O Si Si O Si Si O O O O O O Si O O O O Si O O O O Si Si Si O O O Si Si Si O O O O O O O Si O O O Si O O Si Si O O Hf O O O Hf Hf O O O O Hf O O Hf O O Hf O Hf O O O Hf O O O O O Hf Hf O O O O O O O Hf O O O O O O O Hf Hf Hf Hf O O O O O Hf O O Hf Hf O O Hf Hf O O Hf Hf O Hf Hf O O O O Pm O Pm O O Sm Pm Sm O O O O O O O O O Sm Pm Sm O O Pm Sm Sm Pm O O", "tags": "000111011101001011000011101100111010001100010100101011000010011110001111122112112121112111222211122221122222211211121122211122222212112112111221111111111111111111111111111111", "positions_angstrom": [[0.65, 7.372, 8.708], [7.923, 1.244, 8.937], [8.606, 9.774, 5.924], [10.01, 5.177, 18.447], [0.558, 5.261, 15.92], [7.582, 6.947, 10.089], [7.054, 9.508, 6.367], [6.278, 7.669, 10.649], [8.598, 2.644, 9.192], [4.937, 7.835, 11.582], [3.577, 5.791, 7.299], [1.164, 1.996, 13.158], [9.646, 9.429, 8.232], [1.666, 3.479, 5.372], [8.957, 7.846, 10.237], [0.365, 2.667, 7.47], [8.149, 3.776, 19.311], [10.016, 4.165, 11.483], [6.63, 6.561, 7.102], [2.725, 1.775, 6.994], [2.504, 6.864, 6.7], [7.392, 6.573, 8.547], [0.89, 4.698, 12.148], [10.012, 1.995, 9.757], [5.712, 0.085, 11.553], [6.426, 0.661, 8.674], [4.538, 9.424, 11.575], [8.412, 4.311, 11.599], [10.016, 9.482, 6.664], [9.395, 3.806, 5.599], [1.035, 1.284, 11.666], [7.924, 5.795, 11.159], [1.884, 7.312, 14.609], [0.58, 0.2, 6.481], [7.057, 9.867, 12.098], [1.262, 1.297, 7.483], [8.175, 3.65, 7.912], [7.003, 2.709, 5.673], [5.652, 0.692, 10.065], [10.259, 2.298, 13.987], [0.353, 3.848, 6.323], [1.536, 0.612, 8.912], [5.041, 6.431, 7.391], [5.33, 1.093, 12.768], [3.737, 4.37, 6.553], [8.854, 4.172, 17.895], [5.783, 1.675, 5.982], [3.136, 2.977, 5.988], [7.84, 3.322, 10.459], [4.432, 2.27, 5.255], [7.28, 2.254, 15.41], [7.929, 3.869, 6.326], [3.229, 5.544, 10.365], [0.528, 0.795, 10.229], [6.676, 9.743, 7.94], [6.801, 7.912, 6.197], [5.627, 1.62, 7.617], [6.175, 0.134, 5.54], [7.949, 4.927, 16.771], [0.434, 5.36, 6.94], [0.163, 8.031, 6.247], [10.197, 8.523, 9.42], [0.16, 9.672, 10.508], [3.762, 7.035, 10.816], [2.244, 1.186, 13.996], [0.928, 6.899, 7.153], [2.892, 5.455, 8.73], [7.207, 5.324, 6.215], [0.548, 6.411, 14.769], [6.239, 1.823, 16.596], [4.225, 4.46, 10.978], [7.781, 4.036, 13.047], [7.583, 10.395, 18.653], [1.562, 0.083, 23.732], [10.306, 8.188, 25.742], [6.037, 9.133, 18.831], [8.393, 10.486, 21.647], [3.309, 1.5, 24.215], [4.009, 9.078, 15.28], [3.238, 1.206, 22.086], [6.81, 0.13, 25.687], [1.352, 8.877, 20.275], [10.307, 6.748, 24.219], [6.838, 1.356, 22.048], [0.021, 6.405, 22.105], [6.679, 2.614, 20.203], [5.058, 7.863, 23.928], [4.908, 6.637, 20.028], [4.993, 0.153, 21.673], [6.662, 3.973, 21.644], [5.058, 9.336, 25.317], [8.569, 5.334, 23.733], [3.308, 0.13, 25.688], [8.555, 7.86, 23.931], [1.653, 9.508, 18.256], [8.409, 9.138, 20.133], [6.724, 6.607, 22.024], [6.804, 8.189, 25.745], [5.058, 2.614, 23.925], [6.81, 5.379, 25.688], [5.059, 4.085, 25.316], [1.701, 10.488, 21.511], [5.218, 1.164, 19.953], [10.311, 5.379, 25.692], [3.309, 5.381, 25.69], [3.309, 8.19, 25.743], [8.57, 0.083, 23.733], [1.561, 5.333, 23.733], [10.311, 0.128, 25.69], [1.599, 5.019, 21.668], [10.332, 0.695, 21.941], [8.559, 2.611, 23.93], [3.272, 6.54, 22.102], [1.934, 5.947, 19.847], [3.599, 9.268, 21.369], [1.558, 7.861, 23.932], [0.884, 10.153, 16.523], [1.557, 5.482, 17.827], [3.307, 6.75, 24.217], [6.806, 6.75, 24.219], [1.559, 9.336, 25.318], [6.552, 9.354, 21.752], [1.576, 0.861, 19.61], [1.774, 3.502, 12.791], [5.063, 0.087, 23.732], [10.31, 2.939, 25.74], [8.559, 9.334, 25.317], [6.807, 2.94, 25.741], [1.561, 2.611, 23.928], [1.561, 4.085, 25.317], [3.021, 7.585, 20.362], [3.311, 2.939, 25.742], [8.839, 9.684, 17.427], [4.951, 5.074, 21.527], [6.808, 1.501, 24.217], [9.66, 7.227, 14.957], [3.322, 3.991, 21.639], [8.562, 4.085, 25.317], [6.631, 7.794, 20.391], [0.172, 3.743, 21.112], [4.71, 9.154, 17.238], [10.31, 1.498, 24.216], [5.06, 5.336, 23.731], [4.945, 2.734, 16.898], [0.29, 5.651, 13.323], [8.426, 1.23, 20.028], [8.728, 5.308, 21.251], [5.949, 0.188, 16.392], [5.141, 3.54, 12.894], [5.224, 7.546, 13.152], [4.896, 4.809, 14.558], [1.935, 9.687, 14.697], [9.092, 7.312, 17.355], [3.586, 2.157, 18.637], [3.324, 0.139, 17.695], [7.848, 9.389, 14.666], [3.331, 5.672, 16.978], [7.029, 1.772, 18.035], [1.737, 5.48, 11.05], [3.298, 8.259, 18.438], [5.531, 7.377, 16.605], [0.83, 7.58, 17.753], [10.459, 9.83, 13.763], [0.103, 2.49, 19.394], [8.953, 8.516, 12.917], [4.058, 6.706, 14.988], [7.702, 6.598, 19.267], [9.555, 2.869, 17.216], [5.504, 5.26, 17.666], [5.844, 9.761, 14.17], [8.895, 3.774, 14.948], [9.359, 0.433, 15.49], [1.833, 3.501, 18.431], [5.14, 3.842, 19.557]]}, "structure_after_r2SCAN": {"cell_angstrom": [10.5, 10.5, 31.0], "elements": "O O O O O Si Si O Si Si Si Si O O O O O O Si O O O Si O Si Si O Si Si O O O O O O Si O O O O Si O O O O Si Si Si O O O Si Si Si O O O O O O O Si O O O Si O O Si Si O O Hf O O O Hf Hf O O O O Hf O O Hf O O Hf O Hf O O O Hf O O O O O Hf Hf O O O O O O O Hf O O O O O O O Hf Hf Hf Hf O O O O O Hf O O Hf Hf O O Hf Hf O O Hf Hf O Hf Hf O O O O Pm O Pm O O Sm Pm Sm O O O O O O O O O Sm Pm Sm O O Pm Sm Sm Pm O O", "tags": "000111011101001011000011101100111010001100010100101011000010011110001111122112112121112111222211122221122222211211121122211122222212112112111221111111111111111111111111111111", "positions_angstrom": [[0.65, 7.372, 8.708], [7.923, 1.244, 8.937], [8.606, 9.774, 5.924], [9.881, 5.041, 18.22], [0.357, 5.149, 15.696], [7.538, 7.027, 10.068], [7.054, 9.508, 6.367], [6.234, 7.831, 10.49], [8.594, 2.646, 9.186], [4.932, 7.887, 11.488], [3.577, 5.791, 7.299], [1.088, 2.031, 13.133], [9.646, 9.429, 8.232], [1.666, 3.479, 5.372], [8.951, 7.852, 10.256], [0.365, 2.667, 7.47], [8.197, 3.493, 19.231], [9.906, 4.32, 11.309], [6.63, 6.561, 7.102], [2.725, 1.775, 6.994], [2.504, 6.864, 6.7], [7.392, 6.573, 8.547], [0.764, 4.795, 12.052], [10.003, 2.008, 9.78], [5.754, 0.167, 11.49], [6.426, 0.661, 8.674], [4.591, 9.486, 11.675], [8.308, 4.391, 11.491], [10.016, 9.482, 6.664], [9.395, 3.806, 5.599], [1.091, 1.276, 11.651], [7.737, 5.867, 11.158], [1.657, 7.338, 14.616], [0.58, 0.2, 6.481], [7.132, 9.986, 11.958], [1.262, 1.297, 7.483], [8.175, 3.65, 7.912], [7.003, 2.709, 5.673], [5.558, 0.692, 9.993], [10.137, 2.193, 13.896], [0.353, 3.848, 6.323], [1.536, 0.612, 8.912], [5.041, 6.431, 7.391], [5.355, 1.255, 12.627], [3.737, 4.37, 6.553], [8.717, 4.009, 17.78], [5.783, 1.675, 5.982], [3.136, 2.977, 5.988], [7.766, 3.354, 10.391], [4.432, 2.27, 5.255], [7.139, 1.958, 15.208], [7.929, 3.869, 6.326], [3.216, 5.614, 10.368], [0.532, 0.802, 10.232], [6.676, 9.743, 7.94], [6.801, 7.912, 6.197], [5.627, 1.62, 7.617], [6.175, 0.134, 5.54], [7.724, 4.762, 16.733], [0.434, 5.36, 6.94], [0.163, 8.031, 6.247], [10.194, 8.524, 9.428], [0.165, 9.676, 10.502], [3.729, 7.14, 10.7], [2.184, 1.329, 14.052], [0.928, 6.899, 7.153], [2.892, 5.455, 8.73], [7.207, 5.324, 6.215], [0.336, 6.43, 14.687], [6.148, 1.609, 16.45], [4.219, 4.582, 11.066], [7.668, 4.017, 12.916], [7.307, 10.152, 18.436], [1.514, -0.296, 23.502], [10.259, 7.81, 25.512], [5.856, 8.782, 18.708], [8.342, 10.162, 21.395], [3.262, 1.121, 23.985], [3.935, 8.903, 15.13], [3.234, 0.876, 21.868], [6.763, -0.249, 25.457], [1.267, 8.567, 20.151], [10.26, 6.37, 23.988], [6.792, 1.028, 21.818], [-0.055, 6.078, 21.882], [6.628, 2.347, 19.98], [5.01, 7.484, 23.698], [4.835, 6.339, 19.818], [4.975, -0.176, 21.443], [6.583, 3.663, 21.438], [5.011, 8.957, 25.087], [8.522, 4.956, 23.502], [3.261, -0.248, 25.458], [8.508, 7.482, 23.7], [1.464, 9.249, 18.165], [8.283, 8.868, 19.84], [6.678, 6.26, 21.82], [6.757, 7.81, 25.515], [5.011, 2.236, 23.695], [6.762, 5.0, 25.457], [5.011, 3.707, 25.086], [1.672, 10.168, 21.338], [5.242, 0.812, 19.684], [10.264, 5.001, 25.462], [3.261, 5.002, 25.46], [3.262, 7.812, 25.513], [8.522, -0.296, 23.502], [1.513, 4.954, 23.503], [10.263, -0.25, 25.46], [1.492, 4.712, 21.421], [10.28, 0.408, 21.697], [8.512, 2.233, 23.7], [3.203, 6.184, 21.876], [1.806, 5.697, 19.615], [3.579, 8.95, 21.124], [1.51, 7.482, 23.702], [0.538, 10.286, 16.706], [1.409, 5.228, 17.637], [3.26, 6.372, 23.987], [6.759, 6.371, 23.988], [1.512, 8.957, 25.088], [6.533, 9.02, 21.577], [1.585, 0.566, 19.484], [1.556, 3.582, 12.753], [5.016, -0.292, 23.502], [10.263, 2.56, 25.509], [8.512, 8.956, 25.087], [6.76, 2.561, 25.511], [1.514, 2.233, 23.698], [1.514, 3.706, 25.087], [2.974, 7.267, 20.157], [3.264, 2.56, 25.512], [8.488, 9.42, 17.162], [4.874, 4.749, 21.257], [6.76, 1.123, 23.986], [9.39, 7.132, 14.898], [3.229, 3.667, 21.234], [8.515, 3.706, 25.087], [6.566, 7.468, 20.213], [0.044, 3.464, 20.912], [4.564, 8.826, 17.117], [10.263, 1.12, 23.986], [5.012, 4.957, 23.501], [4.81, 2.466, 16.655], [0.12, 5.787, 13.168], [8.322, 0.919, 19.785], [8.623, 4.994, 21.088], [5.826, -0.035, 16.448], [5.314, 3.551, 12.794], [5.257, 7.427, 12.99], [5.008, 4.669, 14.594], [1.866, 9.834, 14.899], [8.906, 7.143, 17.303], [3.448, 1.922, 18.486], [3.096, -0.194, 17.366], [7.733, 9.38, 14.542], [3.127, 5.41, 16.71], [7.002, 1.65, 17.835], [1.717, 5.558, 11.03], [3.119, 7.966, 18.241], [5.34, 7.092, 16.445], [0.599, 7.456, 17.561], [10.368, 9.846, 13.848], [-0.077, 2.113, 19.201], [8.906, 8.585, 12.937], [3.891, 6.573, 14.74], [7.757, 6.306, 19.224], [9.403, 2.752, 16.982], [5.287, 4.883, 17.193], [5.718, 9.823, 14.08], [8.892, 3.807, 14.846], [9.176, 0.392, 15.464], [1.66, 3.272, 18.179], [5.142, 3.578, 19.254]]}, "notes_on_the_results": {"known_limit": "Where our DFT code holds a lanthanide's 4f shell in the core, it uses pslibrary's PAW files with an added f projector. That projector was set by agreement with VASP, so a repeat in VASP isn't wholly independent. "}, "run_times": ["melt and quench of 2 cells with the learned potential PET-MAD, 64 runs (174 atoms): 3,325 to 5,804 s each on 4 vCPUs (AMD EPYC, Intel Xeon).", "r²SCAN relaxation in our DFT code, 128 runs (174 atoms): 193 to 1,130 s each on 16 vCPUs (AMD EPYC, Intel Xeon).", "HSE06 single point in our DFT code, 4 runs (174 atoms): 570 to 1,102 s each on 16 vCPUs (AMD EPYC, Intel Xeon)."]}